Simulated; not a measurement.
{"material": "amorphous Sc₀.₉Y₀.₁O₁.₅ on 4H-SiC", "family": "amorphous insulators on GaN and silicon carbide", "design": {"channel": "4H-SiC", "host": "Sc", "guest": "Y", "share": 0.1, "nitrogen": 0}, "what": "one periodic stack of partly crystallised Sc₀.₉Y₀.₁O₁.₅ and 4H-SiC(0001), with two interfaces", "formula": "Sc36Y4C120H24O72Si120", "method": "Quenched from the melt with the learned potential PET-MAD, and partly relaxed in r²SCAN with the channel's inner planes held. The barriers use this stack's line-up, HSE06 edges for the channel, and dielectric-dependent PBE0 edges for the vibrating glass. The channel is two mirrored halves, whose backs are capped with hydrogen and face each other across a gap.", "check_against_measurements": {"summary": "Barriers for holes were compared with 18 photoemission values from three groups, mostly of simple oxides on GaN. A change of insulator within one group's values was 0.63 eV off, against 1.03 eV for predicting no change, but among the metal oxides alone it was hardly better than predicting no change. Barriers for electrons failed the same check (1.6 eV off, no better than no change), and oxynitrides, the interface's own dipole and the other properties are unchecked.", "properties": {"barrier for holes": {"bar": "missed, with an error in a change of 0.63 eV, where 0.5 was allowed and predicting no change gives 1.03", "least_change_taken_as_resolved": "0.65 eV"}}, "failed": {"barrier for electrons": "an error in a change of 1.63 eV, against a bar of 0.50 and 1.60 for predicting no change"}}, "known_limit": "Against 12 measured cases on GaN and SiC, ten of this method's conduction edges were within about 0.8 eV, as often high as low. MgO's was about 3 eV too low, and that of an oxide of Al and Ti 1.5 eV too high. So a change in the barrier for electrons between insulators was no better than predicting none.", "caveats": ["By our own rule, a cell is partly crystallised if its cations' strongest Bragg peak is over half a perfect crystal's. Glassy ones have 0.15 to 0.4 of it, and some lie between.", "The hybrid's gaps of these glasses can miss those of real films by about 2 eV either way. Silica's is 9.9 eV against a measured 8.9 (Afanas'ev and Stesmans, 2000), and MgO's barriers on GaN are 2.3 eV for holes and 0.1 for electrons, against a measured 1.2 and 2.8 (Supardan and colleagues, 2019)."], "quench_ps": 14.1, "partly_crystallised": true, "strongest_bragg_peak_of_the_cations": 0.523, "barriers_ev": {"electrons": 0.579, "holes": 2.24}, "r2scan_gap_at_one_k_point_ev": 2.802, "largest_force_left_ev_angstrom": 0.071, "structure_from_learned_potential": {"lattice_angstrom": [[9.228, 5.328, 0.0], [-9.228, 5.328, 0.0], [0.0, 0.0, 43.736]], "sites_fractional": [["Si", 0.9967, 0.4958, 0.6271], ["Si", 0.1635, 0.828, 0.6261], ["Si", 0.9941, 0.9929, 0.6267], ["Si", 0.1624, 0.3275, 0.6268], ["Si", 0.3284, 0.6618, 0.6274], ["Si", 0.3279, 0.1593, 0.627], ["Si", 0.4929, 0.4938, 0.6271], ["Si", 0.6632, 0.8288, 0.6272], ["Si", 0.4996, 0.9958, 0.6265], ["Si", 0.6611, 0.3277, 0.6271], ["Si", 0.8264, 0.6581, 0.6263], ["Si", 0.8307, 0.1621, 0.6279], ["C", 0.1633, 0.6627, 0.6123], ["C", 0.3309, 0.9958, 0.6124], ["C", 0.1622, 0.1603, 0.6128], ["C", 0.329, 0.4951, 0.6125], ["C", 0.4973, 0.8283, 0.6127], ["C", 0.4942, 0.3279, 0.613], ["C", 0.6611, 0.6608, 0.6129], ["C", 0.8298, 0.9953, 0.6125], ["C", 0.6652, 0.164, 0.6127], ["C", 0.8286, 0.4941, 0.6123], ["C", 0.995, 0.8269, 0.6127], ["C", 0.9972, 0.3291, 0.6129], ["Si", 0.1662, 0.666, 0.5692], ["Si", 0.333, 0.9995, 0.5691], ["Si", 0.1659, 0.1656, 0.5692], ["Si", 0.3326, 0.4993, 0.5692], ["Si", 0.4996, 0.8324, 0.5694], ["Si", 0.4989, 0.3324, 0.5693], ["Si", 0.6654, 0.6657, 0.5693], ["Si", 0.8326, 0.9993, 0.5693], ["Si", 0.6668, 0.1665, 0.5694], ["Si", 0.8325, 0.4989, 0.5692], ["Si", 0.999, 0.8322, 0.5692], ["Si", 0.9994, 0.3326, 0.5695], ["C", 0.1667, 0.5, 0.5547], ["C", 0.3333, 0.8333, 0.5547], ["C", 0.1667, 1.0, 0.5547], ["C", 0.3333, 0.3333, 0.5547], ["C", 0.5, 0.6667, 0.5547], ["C", 0.5, 0.1667, 0.5547], ["C", 0.6667, 0.5, 0.5547], ["C", 0.8333, 0.8333, 0.5547], ["C", 0.6667, 1.0, 0.5547], ["C", 0.8333, 0.3333, 0.5547], ["C", 0.0, 0.6667, 0.5547], ["C", 0.0, 0.1667, 0.5547], ["Si", 0.1667, 0.5, 0.5114], ["Si", 0.3333, 0.8333, 0.5114], ["Si", 0.1667, 1.0, 0.5114], ["Si", 0.3333, 0.3333, 0.5114], ["Si", 0.5, 0.6667, 0.5114], ["Si", 0.5, 0.1667, 0.5114], ["Si", 0.6667, 0.5, 0.5114], ["Si", 0.8333, 0.8333, 0.5114], ["Si", 0.6667, 1.0, 0.5114], ["Si", 0.8333, 0.3333, 0.5114], ["Si", 0.0, 0.6667, 0.5114], ["Si", 0.0, 0.1667, 0.5114], ["C", 0.1667, 0.6667, 0.497], ["C", 0.3333, 0.0, 0.497], ["C", 0.1667, 0.1667, 0.497], ["C", 0.3333, 0.5, 0.497], ["C", 0.5, 0.8333, 0.497], ["C", 0.5, 0.3333, 0.497], ["C", 0.6667, 0.6667, 0.497], ["C", 0.8333, 0.0, 0.497], ["C", 0.6667, 0.1667, 0.497], ["C", 0.8333, 0.5, 0.497], ["C", 0.0, 0.8333, 0.497], ["C", 0.0, 0.3333, 0.497], ["Si", 0.1667, 0.6667, 0.4539], ["Si", 0.3333, 0.0, 0.4539], ["Si", 0.1667, 0.1667, 0.4539], ["Si", 0.3333, 0.5, 0.4539], ["Si", 0.5, 0.8333, 0.4539], ["Si", 0.5, 0.3333, 0.4539], ["Si", 0.6667, 0.6667, 0.4539], ["Si", 0.8333, 0.0, 0.4539], ["Si", 0.6667, 0.1667, 0.4539], ["Si", 0.8333, 0.5, 0.4539], ["Si", 0.0, 0.8333, 0.4539], ["Si", 0.0, 0.3333, 0.4539], ["C", 1.0, 0.5, 0.4396], ["C", 0.1667, 0.8333, 0.4396], ["C", 0.0, 0.0, 0.4396], ["C", 0.1667, 0.3333, 0.4396], ["C", 0.3333, 0.6667, 0.4396], ["C", 0.3333, 0.1667, 0.4396], ["C", 0.5, 0.5, 0.4396], ["C", 0.6667, 0.8333, 0.4396], ["C", 0.5, 1.0, 0.4396], ["C", 0.6667, 0.3333, 0.4396], ["C", 0.8333, 0.6667, 0.4396], ["C", 0.8333, 0.1667, 0.4396], ["Si", 1.0, 0.5, 0.3963], ["Si", 0.1667, 0.8333, 0.3963], ["Si", 0.0, 0.0, 0.3963], ["Si", 0.1667, 0.3333, 0.3963], ["Si", 0.3333, 0.6667, 0.3963], ["Si", 0.3333, 0.1667, 0.3963], ["Si", 0.5, 0.5, 0.3963], ["Si", 0.6667, 0.8333, 0.3963], ["Si", 0.5, 1.0, 0.3963], ["Si", 0.6667, 0.3333, 0.3963], ["Si", 0.8333, 0.6667, 0.3963], ["Si", 0.8333, 0.1667, 0.3963], ["C", 0.1667, 0.6667, 0.3819], ["C", 0.3333, 0.0, 0.3819], ["C", 0.1667, 0.1667, 0.3819], ["C", 0.3333, 0.5, 0.3819], ["C", 0.5, 0.8333, 0.3819], ["C", 0.5, 0.3333, 0.3819], ["C", 0.6667, 0.6667, 0.3819], ["C", 0.8333, 0.0, 0.3819], ["C", 0.6667, 0.1667, 0.3819], ["C", 0.8333, 0.5, 0.3819], ["C", 0.0, 0.8333, 0.3819], ["C", 0.0, 0.3333, 0.3819], ["H", 0.1667, 0.6667, 0.3574], ["H", 0.3333, 0.0, 0.3574], ["H", 0.1667, 0.1667, 0.3574], ["H", 0.3333, 0.5, 0.3574], ["H", 0.5, 0.8333, 0.3574], ["H", 0.5, 0.3333, 0.3574], ["H", 0.6667, 0.6667, 0.3574], ["H", 0.8333, 0.0, 0.3574], ["H", 0.6667, 0.1667, 0.3574], ["H", 0.8333, 0.5, 0.3574], ["H", 0.0, 0.8333, 0.3574], ["H", 0.0, 0.3333, 0.3574], ["Si", 0.0019, 0.5073, 0.9993], ["Si", 0.1685, 0.8376, 0.9997], ["Si", 0.0032, 0.0067, 1.0], ["Si", 0.1705, 0.3392, 0.9996], ["Si", 0.3353, 0.673, 0.9993], ["Si", 0.338, 0.1731, 0.9996], ["Si", 0.5013, 0.5057, 0.0003], ["Si", 0.6694, 0.839, 0.9991], ["Si", 0.5028, 0.003, 0.9986], ["Si", 0.6685, 0.3388, 0.9999], ["Si", 0.8366, 0.6726, 0.0004], ["Si", 0.8362, 0.1714, 1.0], ["C", 0.1675, 0.6713, 0.0142], ["C", 0.3364, 0.0043, 0.0133], ["C", 0.1708, 0.172, 0.0143], ["C", 0.335, 0.5053, 0.0141], ["C", 0.5026, 0.8385, 0.0142], ["C", 0.5024, 0.3382, 0.0143], ["C", 0.6689, 0.6715, 0.014], ["C", 0.8364, 0.0053, 0.0143], ["C", 0.6681, 0.1706, 0.0135], ["C", 0.8345, 0.5041, 0.0145], ["C", 0.003, 0.839, 0.0142], ["C", 0.0025, 0.339, 0.0135], ["Si", 0.1667, 0.6674, 0.0573], ["Si", 0.3339, 0.0005, 0.0571], ["Si", 0.1675, 0.1676, 0.0574], ["Si", 0.3335, 0.5009, 0.0574], ["Si", 0.5004, 0.8344, 0.0572], ["Si", 0.5003, 0.334, 0.0576], ["Si", 0.6669, 0.6675, 0.0574], ["Si", 0.8338, 0.0009, 0.0574], ["Si", 0.6667, 0.1669, 0.0572], ["Si", 0.8334, 0.5005, 0.0575], ["Si", 0.0006, 0.8343, 0.0575], ["Si", 0.0005, 0.3344, 0.0572], ["C", 0.1667, 0.5, 0.0718], ["C", 0.3333, 0.8333, 0.0718], ["C", 0.1667, 1.0, 0.0718], ["C", 0.3333, 0.3333, 0.0718], ["C", 0.5, 0.6667, 0.0718], ["C", 0.5, 0.1667, 0.0718], ["C", 0.6667, 0.5, 0.0718], ["C", 0.8333, 0.8333, 0.0718], ["C", 0.6667, 1.0, 0.0718], ["C", 0.8333, 0.3333, 0.0718], ["C", 0.0, 0.6667, 0.0718], ["C", 0.0, 0.1667, 0.0718], ["Si", 0.1667, 0.5, 0.1151], ["Si", 0.3333, 0.8333, 0.1151], ["Si", 0.1667, 1.0, 0.1151], ["Si", 0.3333, 0.3333, 0.1151], ["Si", 0.5, 0.6667, 0.1151], ["Si", 0.5, 0.1667, 0.1151], ["Si", 0.6667, 0.5, 0.1151], ["Si", 0.8333, 0.8333, 0.1151], ["Si", 0.6667, 1.0, 0.1151], ["Si", 0.8333, 0.3333, 0.1151], ["Si", 0.0, 0.6667, 0.1151], ["Si", 0.0, 0.1667, 0.1151], ["C", 0.1667, 0.6667, 0.1296], ["C", 0.3333, 0.0, 0.1296], ["C", 0.1667, 0.1667, 0.1296], ["C", 0.3333, 0.5, 0.1296], ["C", 0.5, 0.8333, 0.1296], ["C", 0.5, 0.3333, 0.1296], ["C", 0.6667, 0.6667, 0.1296], ["C", 0.8333, 0.0, 0.1296], ["C", 0.6667, 0.1667, 0.1296], ["C", 0.8333, 0.5, 0.1296], ["C", 0.0, 0.8333, 0.1296], ["C", 0.0, 0.3333, 0.1296], ["Si", 0.1667, 0.6667, 0.1727], ["Si", 0.3333, 0.0, 0.1727], ["Si", 0.1667, 0.1667, 0.1727], ["Si", 0.3333, 0.5, 0.1727], ["Si", 0.5, 0.8333, 0.1727], ["Si", 0.5, 0.3333, 0.1727], ["Si", 0.6667, 0.6667, 0.1727], ["Si", 0.8333, 0.0, 0.1727], ["Si", 0.6667, 0.1667, 0.1727], ["Si", 0.8333, 0.5, 0.1727], ["Si", 0.0, 0.8333, 0.1727], ["Si", 0.0, 0.3333, 0.1727], ["C", 1.0, 0.5, 0.187], ["C", 0.1667, 0.8333, 0.187], ["C", 0.0, 0.0, 0.187], ["C", 0.1667, 0.3333, 0.187], ["C", 0.3333, 0.6667, 0.187], ["C", 0.3333, 0.1667, 0.187], ["C", 0.5, 0.5, 0.187], ["C", 0.6667, 0.8333, 0.187], ["C", 0.5, 1.0, 0.187], ["C", 0.6667, 0.3333, 0.187], ["C", 0.8333, 0.6667, 0.187], ["C", 0.8333, 0.1667, 0.187], ["Si", 1.0, 0.5, 0.2303], ["Si", 0.1667, 0.8333, 0.2303], ["Si", 0.0, 0.0, 0.2303], ["Si", 0.1667, 0.3333, 0.2303], ["Si", 0.3333, 0.6667, 0.2303], ["Si", 0.3333, 0.1667, 0.2303], ["Si", 0.5, 0.5, 0.2303], ["Si", 0.6667, 0.8333, 0.2303], ["Si", 0.5, 1.0, 0.2303], ["Si", 0.6667, 0.3333, 0.2303], ["Si", 0.8333, 0.6667, 0.2303], ["Si", 0.8333, 0.1667, 0.2303], ["C", 0.1667, 0.6667, 0.2447], ["C", 0.3333, 0.0, 0.2447], ["C", 0.1667, 0.1667, 0.2447], ["C", 0.3333, 0.5, 0.2447], ["C", 0.5, 0.8333, 0.2447], ["C", 0.5, 0.3333, 0.2447], ["C", 0.6667, 0.6667, 0.2447], ["C", 0.8333, 0.0, 0.2447], ["C", 0.6667, 0.1667, 0.2447], ["C", 0.8333, 0.5, 0.2447], ["C", 0.0, 0.8333, 0.2447], ["C", 0.0, 0.3333, 0.2447], ["H", 0.1667, 0.6667, 0.2692], ["H", 0.3333, 0.0, 0.2692], ["H", 0.1667, 0.1667, 0.2692], ["H", 0.3333, 0.5, 0.2692], ["H", 0.5, 0.8333, 0.2692], ["H", 0.5, 0.3333, 0.2692], ["H", 0.6667, 0.6667, 0.2692], ["H", 0.8333, 0.0, 0.2692], ["H", 0.6667, 0.1667, 0.2692], ["H", 0.8333, 0.5, 0.2692], ["H", 0.0, 0.8333, 0.2692], ["H", 0.0, 0.3333, 0.2692], ["O", 0.3185, 0.6495, 0.6642], ["Sc", 0.0093, 0.1809, 0.9339], ["O", 0.6688, 0.8258, 0.6651], ["Sc", 0.1438, 0.1517, 0.6927], ["O", 0.8801, 0.9679, 0.7887], ["Sc", 0.2925, 0.4987, 0.6931], ["O", 0.9282, 0.0954, 0.8447], ["O", 0.5294, 0.5281, 0.8514], ["O", 0.8389, 0.176, 0.9618], ["O", 0.1644, 0.6956, 0.9072], ["O", 0.3127, 0.3197, 0.7164], ["O", 0.6777, 0.3701, 0.7783], ["Sc", 0.7298, 0.0057, 0.812], ["O", 0.8161, 0.3159, 0.7257], ["O", 0.1631, 0.8326, 0.6641], ["O", 0.6951, 0.6818, 0.8994], ["Sc", 0.4791, 0.2652, 0.8113], ["Sc", 0.3456, 0.9611, 0.6905], ["O", 0.8282, 0.5154, 0.9103], ["O", 0.6529, 0.6402, 0.7801], ["O", 0.167, 0.8419, 0.9615], ["Y", 0.1511, 0.5193, 0.8823], ["O", 0.2959, 0.5747, 0.7767], ["O", 0.6926, 0.1288, 0.8387], ["O", 0.9373, 0.7512, 0.7765], ["Sc", 0.8418, 0.1903, 0.8721], ["O", 0.5214, 0.3684, 0.9108], ["O", 0.8521, 0.6438, 0.8393], ["Sc", 0.2143, 0.9419, 0.8687], ["O", 0.5075, 0.8377, 0.9047], ["O", 0.3527, 0.0832, 0.8377], ["O", 0.8227, 0.8157, 0.7164], ["O", 0.6515, 0.3304, 0.6648], ["Y", 0.4731, 0.6116, 0.8108], ["Y", 0.1322, 0.6359, 0.7483], ["Sc", 0.8324, 0.4527, 0.6925], ["O", 0.5053, 0.0061, 0.9602], ["O", 0.1733, 0.3358, 0.9622], ["O", 0.8187, 0.6504, 0.6645], ["Sc", 0.8406, 0.3528, 0.9341], ["O", 0.8432, 0.6748, 0.9629], ["Sc", 0.7804, 0.999, 0.6953], ["Sc", 0.5114, 0.1854, 0.9281], ["O", 0.6747, 0.8504, 0.9625], ["O", 0.8429, 0.0364, 0.9048], ["O", 0.9882, 0.4933, 0.664], ["O", 0.4858, 0.4897, 0.6657], ["Sc", 0.2738, 0.38, 0.7595], ["O", 0.2223, 0.8296, 0.7838], ["Sc", 0.1732, 0.0178, 0.9351], ["Sc", 0.5116, 0.6654, 0.8819], ["Sc", 0.2876, 0.0057, 0.7546], ["O", 0.1399, 0.966, 0.7172], ["O", 0.0141, 0.0198, 0.9625], ["Sc", 0.0682, 0.0976, 0.8121], ["O", 0.4757, 0.6448, 0.7194], ["O", 0.4632, 0.0969, 0.7827], ["O", 0.6838, 0.1796, 0.9101], ["Sc", 0.0487, 0.7265, 0.8149], ["O", 0.0437, 0.9207, 0.8368], ["O", 0.5235, 0.8593, 0.7936], ["O", 0.1671, 0.3194, 0.6646], ["O", 0.6685, 0.3419, 0.9618], ["Sc", 0.1308, 0.4618, 0.8113], ["O", 0.3365, 0.0109, 0.9096], ["O", 0.9734, 0.112, 0.7231], ["O", 0.9705, 0.3863, 0.8455], ["O", 0.137, 0.4403, 0.7284], ["O", 0.8273, 0.1497, 0.6649], ["Sc", 0.6675, 0.9823, 0.9316], ["O", 0.7887, 0.1866, 0.7811], ["Sc", 0.988, 0.7986, 0.6908], ["O", 0.2183, 0.7893, 0.8439], ["O", 0.4982, 0.9917, 0.6636], ["Sc", 0.6725, 0.5478, 0.9352], ["Sc", 0.6855, 0.5027, 0.8679], ["O", 0.2887, 0.5646, 0.8418], ["Sc", 0.8044, 0.7628, 0.8096], ["O", 0.992, 0.5149, 0.9619], ["Sc", 0.0013, 0.6862, 0.9309], ["Sc", 0.4903, 0.8081, 0.7459], ["Sc", 0.636, 0.1841, 0.7505], ["Sc", 0.3871, 0.9287, 0.8141], ["O", 0.955, 0.632, 0.7207], ["O", 0.6835, 0.8145, 0.8391], ["O", 0.6452, 0.3454, 0.8397], ["Sc", 0.3428, 0.8193, 0.9313], ["O", 0.3329, 0.6846, 0.9629], ["O", 0.3377, 0.5201, 0.9041], ["O", 0.648, 0.993, 0.7297], ["O", 0.1757, 0.1831, 0.9123], ["O", 0.3249, 0.8334, 0.7283], ["Y", 0.8765, 0.8899, 0.8753], ["Sc", 0.7955, 0.3355, 0.8141], ["Sc", 0.34, 0.371, 0.9302], ["O", 0.323, 0.1517, 0.6657], ["O", 0.3465, 0.178, 0.9615], ["Sc", 0.9496, 0.2615, 0.7471], ["O", 0.3837, 0.3729, 0.7951], ["O", 0.1636, 0.0757, 0.7732], ["Sc", 0.6425, 0.6571, 0.6942], ["O", 0.4542, 0.1387, 0.7212], ["O", 0.6546, 0.4851, 0.7158], ["O", 0.0868, 0.2854, 0.7854], ["O", 0.0011, 0.5284, 0.7917], ["Sc", 0.7615, 0.5615, 0.7563], ["O", 0.9934, 0.9864, 0.6649], ["Sc", 0.486, 0.3132, 0.6948], ["O", 0.9849, 0.3292, 0.9075], ["O", 0.0383, 0.8672, 0.9034], ["O", 0.5004, 0.5024, 0.9628], ["Sc", 0.9698, 0.9386, 0.7504]]}, "structure_after_r2scan": {"lattice_angstrom": [[9.228, 5.328, 0.0], [-9.228, 5.328, 0.0], [0.0, 0.0, 43.736]], "sites_fractional": [["Si", 0.9978, 0.4966, 0.6269], ["Si", 0.1647, 0.829, 0.6261], ["Si", 0.9951, 0.9943, 0.6268], ["Si", 0.1632, 0.3288, 0.6266], ["Si", 0.3296, 0.6633, 0.627], ["Si", 0.3294, 0.1606, 0.6269], ["Si", 0.4942, 0.4955, 0.6271], ["Si", 0.6642, 0.8301, 0.6272], ["Si", 0.4998, 0.9965, 0.6265], ["Si", 0.6626, 0.3289, 0.6269], ["Si", 0.8279, 0.6593, 0.6263], ["Si", 0.8313, 0.1629, 0.6277], ["C", 0.1642, 0.6637, 0.6122], ["C", 0.3316, 0.9967, 0.6124], ["C", 0.1633, 0.1615, 0.6128], ["C", 0.3299, 0.4962, 0.6125], ["C", 0.4983, 0.8295, 0.6126], ["C", 0.4956, 0.3293, 0.613], ["C", 0.6624, 0.6622, 0.613], ["C", 0.8306, 0.9962, 0.6125], ["C", 0.6656, 0.1646, 0.6127], ["C", 0.8297, 0.4952, 0.6123], ["C", 0.9962, 0.8283, 0.6128], ["C", 0.9979, 0.3298, 0.6128], ["Si", 0.1663, 0.6661, 0.5692], ["Si", 0.3331, 0.9995, 0.5691], ["Si", 0.166, 0.1657, 0.5693], ["Si", 0.3327, 0.4994, 0.5692], ["Si", 0.4998, 0.8326, 0.5693], ["Si", 0.499, 0.3326, 0.5693], ["Si", 0.6656, 0.6658, 0.5693], ["Si", 0.8328, 0.9994, 0.5693], ["Si", 0.6668, 0.1665, 0.5694], ["Si", 0.8326, 0.499, 0.5692], ["Si", 0.9991, 0.8323, 0.5692], ["Si", 0.9995, 0.3326, 0.5694], ["C", 0.1667, 0.5, 0.5547], ["C", 0.3333, 0.8333, 0.5547], ["C", 0.1667, 1.0, 0.5547], ["C", 0.3333, 0.3333, 0.5547], ["C", 0.5, 0.6667, 0.5547], ["C", 0.5, 0.1667, 0.5547], ["C", 0.6667, 0.5, 0.5547], ["C", 0.8333, 0.8333, 0.5547], ["C", 0.6667, 1.0, 0.5547], ["C", 0.8333, 0.3333, 0.5547], ["C", 0.0, 0.6667, 0.5547], ["C", 0.0, 0.1667, 0.5547], ["Si", 0.1667, 0.5, 0.5114], ["Si", 0.3333, 0.8333, 0.5114], ["Si", 0.1667, 1.0, 0.5114], ["Si", 0.3333, 0.3333, 0.5114], ["Si", 0.5, 0.6667, 0.5114], ["Si", 0.5, 0.1667, 0.5114], ["Si", 0.6667, 0.5, 0.5114], ["Si", 0.8333, 0.8333, 0.5114], ["Si", 0.6667, 1.0, 0.5114], ["Si", 0.8333, 0.3333, 0.5114], ["Si", 0.0, 0.6667, 0.5114], ["Si", 0.0, 0.1667, 0.5114], ["C", 0.1667, 0.6667, 0.497], ["C", 0.3333, 0.0, 0.497], ["C", 0.1667, 0.1667, 0.497], ["C", 0.3333, 0.5, 0.497], ["C", 0.5, 0.8333, 0.497], ["C", 0.5, 0.3333, 0.497], ["C", 0.6667, 0.6667, 0.497], ["C", 0.8333, 0.0, 0.497], ["C", 0.6667, 0.1667, 0.497], ["C", 0.8333, 0.5, 0.497], ["C", 0.0, 0.8333, 0.497], ["C", 0.0, 0.3333, 0.497], ["Si", 0.1667, 0.6667, 0.4539], ["Si", 0.3333, 0.0, 0.4539], ["Si", 0.1667, 0.1667, 0.4539], ["Si", 0.3333, 0.5, 0.4539], ["Si", 0.5, 0.8333, 0.4539], ["Si", 0.5, 0.3333, 0.4539], ["Si", 0.6667, 0.6667, 0.4539], ["Si", 0.8333, 0.0, 0.4539], ["Si", 0.6667, 0.1667, 0.4539], ["Si", 0.8333, 0.5, 0.4539], ["Si", 0.0, 0.8333, 0.4539], ["Si", 0.0, 0.3333, 0.4539], ["C", 1.0, 0.5, 0.4396], ["C", 0.1667, 0.8333, 0.4396], ["C", 0.0, 0.0, 0.4396], ["C", 0.1667, 0.3333, 0.4396], ["C", 0.3333, 0.6667, 0.4396], ["C", 0.3333, 0.1667, 0.4396], ["C", 0.5, 0.5, 0.4396], ["C", 0.6667, 0.8333, 0.4396], ["C", 0.5, 1.0, 0.4396], ["C", 0.6667, 0.3333, 0.4396], ["C", 0.8333, 0.6667, 0.4396], ["C", 0.8333, 0.1667, 0.4396], ["Si", 1.0, 0.5, 0.3963], ["Si", 0.1667, 0.8333, 0.3963], ["Si", 0.0, 0.0, 0.3963], ["Si", 0.1667, 0.3333, 0.3963], ["Si", 0.3333, 0.6667, 0.3963], ["Si", 0.3333, 0.1667, 0.3963], ["Si", 0.5, 0.5, 0.3963], ["Si", 0.6667, 0.8333, 0.3963], ["Si", 0.5, 1.0, 0.3963], ["Si", 0.6667, 0.3333, 0.3963], ["Si", 0.8333, 0.6667, 0.3963], ["Si", 0.8333, 0.1667, 0.3963], ["C", 0.1667, 0.6667, 0.3819], ["C", 0.3333, 0.0, 0.3819], ["C", 0.1667, 0.1667, 0.3819], ["C", 0.3333, 0.5, 0.3819], ["C", 0.5, 0.8333, 0.3819], ["C", 0.5, 0.3333, 0.3819], ["C", 0.6667, 0.6667, 0.3819], ["C", 0.8333, 0.0, 0.3819], ["C", 0.6667, 0.1667, 0.3819], ["C", 0.8333, 0.5, 0.3819], ["C", 0.0, 0.8333, 0.3819], ["C", 0.0, 0.3333, 0.3819], ["H", 0.1667, 0.6667, 0.3574], ["H", 0.3333, 0.0, 0.3574], ["H", 0.1667, 0.1667, 0.3574], ["H", 0.3333, 0.5, 0.3574], ["H", 0.5, 0.8333, 0.3574], ["H", 0.5, 0.3333, 0.3574], ["H", 0.6667, 0.6667, 0.3574], ["H", 0.8333, 0.0, 0.3574], ["H", 0.6667, 0.1667, 0.3574], ["H", 0.8333, 0.5, 0.3574], ["H", 0.0, 0.8333, 0.3574], ["H", 0.0, 0.3333, 0.3574], ["Si", 0.0016, 0.5053, 0.9995], ["Si", 0.1683, 0.8355, 0.9999], ["Si", 0.0027, 0.0045, 0.0001], ["Si", 0.17, 0.3372, 0.9996], ["Si", 0.3353, 0.671, 0.9994], ["Si", 0.3376, 0.1714, 0.9998], ["Si", 0.5013, 0.504, 0.0005], ["Si", 0.6691, 0.8371, 0.9993], ["Si", 0.5026, 0.0013, 0.9988], ["Si", 0.6687, 0.3372, 0.0001], ["Si", 0.8364, 0.6708, 0.0004], ["Si", 0.836, 0.1695, 0.0], ["C", 0.1676, 0.6696, 0.0142], ["C", 0.3361, 0.0027, 0.0133], ["C", 0.1704, 0.1703, 0.0142], ["C", 0.3348, 0.5036, 0.014], ["C", 0.5024, 0.8367, 0.0141], ["C", 0.5024, 0.3367, 0.0143], ["C", 0.669, 0.67, 0.0139], ["C", 0.8362, 0.0036, 0.0142], ["C", 0.6682, 0.169, 0.0134], ["C", 0.8345, 0.5027, 0.0145], ["C", 0.0027, 0.8373, 0.0141], ["C", 0.0024, 0.3373, 0.0134], ["Si", 0.1666, 0.667, 0.0573], ["Si", 0.3338, 0.0001, 0.0571], ["Si", 0.1674, 0.1673, 0.0574], ["Si", 0.3334, 0.5006, 0.0573], ["Si", 0.5004, 0.834, 0.0572], ["Si", 0.5003, 0.3337, 0.0575], ["Si", 0.6669, 0.6672, 0.0573], ["Si", 0.8337, 0.0006, 0.0574], ["Si", 0.6667, 0.1666, 0.0572], ["Si", 0.8333, 0.5003, 0.0575], ["Si", 0.0004, 0.8339, 0.0574], ["Si", 0.0004, 0.3341, 0.0571], ["C", 0.1667, 0.5, 0.0718], ["C", 0.3333, 0.8333, 0.0718], ["C", 0.1667, 1.0, 0.0718], ["C", 0.3333, 0.3333, 0.0718], ["C", 0.5, 0.6667, 0.0718], ["C", 0.5, 0.1667, 0.0718], ["C", 0.6667, 0.5, 0.0718], ["C", 0.8333, 0.8333, 0.0718], ["C", 0.6667, 1.0, 0.0718], ["C", 0.8333, 0.3333, 0.0718], ["C", 0.0, 0.6667, 0.0718], ["C", 0.0, 0.1667, 0.0718], ["Si", 0.1667, 0.5, 0.1151], ["Si", 0.3333, 0.8333, 0.1151], ["Si", 0.1667, 1.0, 0.1151], ["Si", 0.3333, 0.3333, 0.1151], ["Si", 0.5, 0.6667, 0.1151], ["Si", 0.5, 0.1667, 0.1151], ["Si", 0.6667, 0.5, 0.1151], ["Si", 0.8333, 0.8333, 0.1151], ["Si", 0.6667, 1.0, 0.1151], ["Si", 0.8333, 0.3333, 0.1151], ["Si", 0.0, 0.6667, 0.1151], ["Si", 0.0, 0.1667, 0.1151], ["C", 0.1667, 0.6667, 0.1296], ["C", 0.3333, 0.0, 0.1296], ["C", 0.1667, 0.1667, 0.1296], ["C", 0.3333, 0.5, 0.1296], ["C", 0.5, 0.8333, 0.1296], ["C", 0.5, 0.3333, 0.1296], ["C", 0.6667, 0.6667, 0.1296], ["C", 0.8333, 0.0, 0.1296], ["C", 0.6667, 0.1667, 0.1296], ["C", 0.8333, 0.5, 0.1296], ["C", 0.0, 0.8333, 0.1296], ["C", 0.0, 0.3333, 0.1296], ["Si", 0.1667, 0.6667, 0.1727], ["Si", 0.3333, 0.0, 0.1727], ["Si", 0.1667, 0.1667, 0.1727], ["Si", 0.3333, 0.5, 0.1727], ["Si", 0.5, 0.8333, 0.1727], ["Si", 0.5, 0.3333, 0.1727], ["Si", 0.6667, 0.6667, 0.1727], ["Si", 0.8333, 0.0, 0.1727], ["Si", 0.6667, 0.1667, 0.1727], ["Si", 0.8333, 0.5, 0.1727], ["Si", 0.0, 0.8333, 0.1727], ["Si", 0.0, 0.3333, 0.1727], ["C", 1.0, 0.5, 0.187], ["C", 0.1667, 0.8333, 0.187], ["C", 0.0, 0.0, 0.187], ["C", 0.1667, 0.3333, 0.187], ["C", 0.3333, 0.6667, 0.187], ["C", 0.3333, 0.1667, 0.187], ["C", 0.5, 0.5, 0.187], ["C", 0.6667, 0.8333, 0.187], ["C", 0.5, 1.0, 0.187], ["C", 0.6667, 0.3333, 0.187], ["C", 0.8333, 0.6667, 0.187], ["C", 0.8333, 0.1667, 0.187], ["Si", 1.0, 0.5, 0.2303], ["Si", 0.1667, 0.8333, 0.2303], ["Si", 0.0, 0.0, 0.2303], ["Si", 0.1667, 0.3333, 0.2303], ["Si", 0.3333, 0.6667, 0.2303], ["Si", 0.3333, 0.1667, 0.2303], ["Si", 0.5, 0.5, 0.2303], ["Si", 0.6667, 0.8333, 0.2303], ["Si", 0.5, 1.0, 0.2303], ["Si", 0.6667, 0.3333, 0.2303], ["Si", 0.8333, 0.6667, 0.2303], ["Si", 0.8333, 0.1667, 0.2303], ["C", 0.1667, 0.6667, 0.2447], ["C", 0.3333, 0.0, 0.2447], ["C", 0.1667, 0.1667, 0.2447], ["C", 0.3333, 0.5, 0.2447], ["C", 0.5, 0.8333, 0.2447], ["C", 0.5, 0.3333, 0.2447], ["C", 0.6667, 0.6667, 0.2447], ["C", 0.8333, 0.0, 0.2447], ["C", 0.6667, 0.1667, 0.2447], ["C", 0.8333, 0.5, 0.2447], ["C", 0.0, 0.8333, 0.2447], ["C", 0.0, 0.3333, 0.2447], ["H", 0.1667, 0.6667, 0.2692], ["H", 0.3333, 0.0, 0.2692], ["H", 0.1667, 0.1667, 0.2692], ["H", 0.3333, 0.5, 0.2692], ["H", 0.5, 0.8333, 0.2692], ["H", 0.5, 0.3333, 0.2692], ["H", 0.6667, 0.6667, 0.2692], ["H", 0.8333, 0.0, 0.2692], ["H", 0.6667, 0.1667, 0.2692], ["H", 0.8333, 0.5, 0.2692], ["H", 0.0, 0.8333, 0.2692], ["H", 0.0, 0.3333, 0.2692], ["O", 0.3229, 0.6545, 0.664], ["Sc", 0.0082, 0.1751, 0.9341], ["O", 0.6713, 0.8278, 0.6651], ["Sc", 0.1487, 0.1555, 0.6923], ["O", 0.8894, 0.976, 0.7882], ["Sc", 0.2946, 0.5034, 0.6924], ["O", 0.9301, 0.0977, 0.8443], ["O", 0.5382, 0.5288, 0.8504], ["O", 0.8387, 0.1725, 0.9617], ["O", 0.1644, 0.6857, 0.9081], ["O", 0.3159, 0.3242, 0.7162], ["O", 0.6931, 0.3814, 0.7777], ["Sc", 0.7379, 0.0115, 0.8115], ["O", 0.8241, 0.3197, 0.7253], ["O", 0.1653, 0.8356, 0.6641], ["O", 0.6969, 0.6795, 0.899], ["Sc", 0.4961, 0.2862, 0.8114], ["Sc", 0.3475, 0.9647, 0.6907], ["O", 0.8287, 0.5124, 0.9101], ["O", 0.662, 0.6499, 0.7794], ["O", 0.1673, 0.8387, 0.9615], ["Y", 0.155, 0.5118, 0.8836], ["O", 0.3073, 0.5919, 0.7771], ["O", 0.692, 0.1293, 0.8381], ["O", 0.9484, 0.7587, 0.7762], ["Sc", 0.8403, 0.1878, 0.8721], ["O", 0.5214, 0.364, 0.9114], ["O", 0.865, 0.6635, 0.8406], ["Sc", 0.2285, 0.965, 0.8684], ["O", 0.5071, 0.8326, 0.9049], ["O", 0.3689, 0.1049, 0.8377], ["O", 0.8266, 0.8184, 0.7165], ["O", 0.6551, 0.3337, 0.6647], ["Y", 0.4851, 0.6235, 0.8111], ["Y", 0.1382, 0.6481, 0.7496], ["Sc", 0.837, 0.4562, 0.6922], ["O", 0.5055, 0.0035, 0.9602], ["O", 0.1717, 0.331, 0.9621], ["O", 0.8218, 0.6527, 0.6645], ["Sc", 0.8411, 0.3494, 0.9345], ["O", 0.843, 0.6712, 0.9627], ["Sc", 0.7853, 0.0026, 0.695], ["Sc", 0.5129, 0.1824, 0.9289], ["O", 0.6748, 0.8474, 0.9625], ["O", 0.8419, 0.0321, 0.9043], ["O", 0.9916, 0.4955, 0.6638], ["O", 0.488, 0.493, 0.6656], ["Sc", 0.2899, 0.4026, 0.7584], ["O", 0.2355, 0.8455, 0.7846], ["Sc", 0.1721, 0.0127, 0.9355], ["Sc", 0.51, 0.6604, 0.8821], ["Sc", 0.2985, 0.0185, 0.7551], ["O", 0.1462, 0.9707, 0.7171], ["O", 0.0133, 0.0158, 0.9625], ["Sc", 0.0754, 0.1092, 0.8116], ["O", 0.4761, 0.643, 0.7202], ["O", 0.4756, 0.1136, 0.7827], ["O", 0.684, 0.1761, 0.9101], ["Sc", 0.0654, 0.7462, 0.816], ["O", 0.0585, 0.9361, 0.8365], ["O", 0.5323, 0.8702, 0.7933], ["O", 0.1695, 0.3224, 0.6645], ["O", 0.6693, 0.3393, 0.9619], ["Sc", 0.1443, 0.4745, 0.8118], ["O", 0.3385, 0.0094, 0.9101], ["O", 0.9795, 0.1171, 0.7227], ["O", 0.9804, 0.3856, 0.8451], ["O", 0.145, 0.4524, 0.729], ["O", 0.8294, 0.1522, 0.6647], ["Sc", 0.6674, 0.9782, 0.9319], ["O", 0.8002, 0.1939, 0.7807], ["Sc", 0.9905, 0.8021, 0.6906], ["O", 0.2364, 0.8126, 0.8445], ["O", 0.4978, 0.9938, 0.6635], ["Sc", 0.6723, 0.5446, 0.9353], ["Sc", 0.6996, 0.5125, 0.8681], ["O", 0.3011, 0.5734, 0.8432], ["Sc", 0.8144, 0.7712, 0.8088], ["O", 0.9914, 0.511, 0.9619], ["Sc", 0.0028, 0.6828, 0.9309], ["Sc", 0.4943, 0.8114, 0.7464], ["Sc", 0.6455, 0.1898, 0.7501], ["Sc", 0.4055, 0.9497, 0.8149], ["O", 0.959, 0.6362, 0.7207], ["O", 0.6908, 0.8188, 0.8378], ["O", 0.6668, 0.3597, 0.839], ["Sc", 0.3425, 0.8158, 0.9317], ["O", 0.3336, 0.6812, 0.9628], ["O", 0.3408, 0.5102, 0.904], ["O", 0.6531, 0.9954, 0.7298], ["O", 0.1744, 0.1768, 0.9119], ["O", 0.3308, 0.8404, 0.7289], ["Y", 0.8811, 0.8886, 0.8749], ["Sc", 0.8107, 0.3445, 0.8133], ["Sc", 0.3402, 0.3629, 0.9312], ["O", 0.3258, 0.1543, 0.6656], ["O", 0.3454, 0.1752, 0.9615], ["Sc", 0.9608, 0.2693, 0.7468], ["O", 0.3956, 0.3873, 0.7938], ["O", 0.1691, 0.0813, 0.7733], ["Sc", 0.6447, 0.66, 0.6942], ["O", 0.4623, 0.1452, 0.7211], ["O", 0.6588, 0.4891, 0.7155], ["O", 0.1009, 0.2998, 0.7851], ["O", 0.0151, 0.5432, 0.7936], ["Sc", 0.7703, 0.5711, 0.7555], ["O", 0.9947, 0.9888, 0.665], ["Sc", 0.4902, 0.3174, 0.6944], ["O", 0.9839, 0.324, 0.9075], ["O", 0.0422, 0.8652, 0.903], ["O", 0.5012, 0.4994, 0.9629], ["Sc", 0.9787, 0.9456, 0.7502]]}, "definitions": "The barrier for holes is the channel's valence edge less the insulator's, and that for electrons is the insulator's conduction edge less the channel's. By our own rule, the glass's valence edge passes over one filled level for every 20 anions, which in oxides usually puts it 0.2 to 0.7 eV under the highest, and with nitrogen can put it further. Its conduction edge passes over up to as many empty levels that are spread over fewer than ten atoms.", "run_times": ["r²SCAN and HSE06 on the channel's crystal (8 atoms): 8 s on 16 vCPUs (Intel Xeon).", "melt, quench and vibrations of the glass with PET-MAD, 6 runs (105 atoms): 2,386 to 2,603 s each on 4 vCPUs (AMD EPYC).", "r²SCAN relaxation of the glass in the DFT code, 6 runs (105 atoms): 114 to 541 s each on 16 vCPUs (AMD EPYC, Intel Xeon).", "levels of the glass in the DFT code, once with HSE06 and twice with dielectric-dependent PBE0, 6 runs (105 atoms): 215 to 831 s each on 16 vCPUs (AMD EPYC, Intel Xeon).", "melt and quench of the insulator on the channel with PET-MAD, 10 runs (280 atoms): 1,102 to 3,342 s each on 16 vCPUs (AMD EPYC).", "r²SCAN relaxation of the stack in the DFT code, 10 runs (376 atoms): 159 to 550 s each on 16 vCPUs (AMD EPYC, Intel Xeon)."]}